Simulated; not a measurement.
{"formula": "Ca2NiRh4Sb3", "space_group": "P-4m2", "property": "Mössbauer parameters", "of": {"nucleus": "121Sb"}, "method": {"name": "r²SCAN", "program": "dft", "known_error": "In our tests its isomer shifts missed 16 measured ones by 0.5 mm/s on average, and its quadrupole couplings missed 83 measured ones of various elements, three of them Sb's, by 10% in the median."}, "notes": ["The parameters are for atoms at rest. Velocities are for the γ ray of 37.13 keV. The coupling is eQVzz, for the ground level's tabulated quadrupole moment Q of −543 mb (Stone, IAEA, INDC(NDS)-0833, 2021). A site's number counts its element's sites in the structure's order.", "The hyperfine field rests on the calculated magnetic order, leaves out its orbital and dipolar parts, and isn't given as a value. At Sb in Pd₂MnSb it was 15% too large (Phys. Rev. C 13, OSTI 7362589).", "The isomer shift is against InSb, from the density at the nucleus by a straight line that is fitted to the measured shifts of 16 sites. In our tests that line put InSb itself at +0.47 mm/s, and not at zero. How well it ranks similar crystals hasn't been tested.", "Spin–orbit coupling is left out, which can move the gradients at and beside Sb. In our tests it moved some heavy elements' by next to nothing, and Bi's in Bi₂Se₃ by over half.", "The gradients are those of the magnetic state, whose order, uneven filling of the orbitals or slight distortion can give a site a gradient or an asymmetry that the structure's symmetry forbids.", "The remaining notes are on the crystal's structure and ground state.", "r²SCAN can give a metal moments that are too large, or that the real one lacks, and can choose the wrong order."], "values": {"sites": {"Sb1": {"isomer_shift_mm_per_s": 1.9, "quadrupole_coupling_mm_per_s": 3.05, "Vzz_1e21_V_per_m2": -6.96, "asymmetry": 0, "Vzz_axis": "along c", "contact_hyperfine_field_T": null}, "Sb2": {"isomer_shift_mm_per_s": 2.06, "quadrupole_coupling_mm_per_s": 4.57, "Vzz_1e21_V_per_m2": -10.4, "asymmetry": 0.2, "Vzz_axis": "along c (towards a neighbouring Rh)", "contact_hyperfine_field_T": null}}, "mean_isomer_shift_mm_per_s": 2.0}, "structure": {"cell": {"a": 4.285, "c": 10.811}, "sites": [["Ca", "2g", 0, 0.5, 0.2378], ["Ni", "1a", 0, 0, 0], ["Rh", "1c", 0.5, 0.5, 0.5], ["Rh", "1d", 0, 0, 0.5], ["Rh", "2g", 0, 0.5, 0.8733], ["Sb", "1b", 0.5, 0.5, 0], ["Sb", "2g", 0, 0.5, 0.6376]], "relaxed_in": "r²SCAN", "starting_structure": "a calculated one from the Alexandria database"}, "ground_state": {"method": "r²SCAN", "program": "dft", "energy_above_hull_meV_per_atom": 62, "magnetic_order": "ferromagnetic"}, "notes_on_the_results": {"notes": ["At Sb1 the calculation gives a contact hyperfine field of +6.4 T, counted as positive along the crystal's net spin moment.", "At Sb2 the calculation gives a contact hyperfine field of +0.8 T, counted as positive along the crystal's net spin moment.", "By Löwdin's projections, Sb1's valence shell holds 1.53 s and 3.54 p electrons, of which the p orbital along the axis of Vzz holds 1.22 electrons, and the two across it 1.16 each on average; Sb2's valence shell holds 1.51 s and 3.49 p electrons, of which the p orbital along the axis of Vzz holds 1.18 electrons, and the two across it 1.16 each on average. These counts move charge from anions to cations, so they compare only between sites with like neighbours, and to about 0.03 electron. In our tests an imbalance of under 0.2 electron followed the gradient poorly. In a few test crystals an s electron was worth about −19 mm/s of shift, and a p electron +1."]}, "run_times": {"this_property": ["r²SCAN single point with electric field gradients, 2 runs (10 atoms, spin-polarised): 57 s (968 k-points) and 2.0 min (1,960 k-points) on 16 vCPUs (AMD EPYC).", "r²SCAN single point (10 atoms, 512 k-points, spin-polarised): 50 s on 16 vCPUs (AMD EPYC).", "Together these used 61 vCPU-minutes."]}}